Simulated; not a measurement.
{"formula": "Si2ON2", "space_group": "Cmc2_1", "property": "point defect", "of": {"defect": "H on N's site"}, "method": {"name": "r²SCAN supercell at one k-point, searched from several starting structures in PBEsol, corrected for its size, and set against HSE06's band edges, with the energies of the states that are stable or nearly so from a larger supercell of 160 atoms", "program": "VASP 6.6.1, with our DFT code for the band edges and the permittivity, and pydefect 0.10.1 for the correction", "known_error": "This sort of defect wasn't checked systematically, but donors' levels deeper than 0.1 eV were 0.4 eV from measured ones on average, and anion vacancies' 0.6 eV; formation energies were 0.5 eV off for Schottky and Frenkel pairs, nearly all in halides, and a like calculation of neutral oxygen vacancies was 0.8 eV off; those tests had no larger supercell."}, "notes": ["Charges from +2 to −4 were calculated, in a supercell of 80 atoms whose images lie 10.5 Å apart. There, at one mean-value k-point, away from Γ, VASP relaxed 30 defect structures with PBEsol, and then, with r²SCAN, the best at each charge that the defect held. A relaxation stops, often at its first step in the second functional, once it is predicted to gain under 4 meV more in the first or 8 meV in the second, and that gain is counted. One that runs out of steps may have up to 50 meV left. The size correction (after Kumagai and Oba) uses a static permittivity of 5.3 to 6.4 by axis.", "The remaining notes are on the crystal's structure and ground state.", "The gap in r²SCAN is typically 20 to 30% too narrow, by our tests."], "caution": "Some of these results are doubtful; see the notes after them.", "structure": {"cell": {"a": 8.885, "b": 5.501, "c": 4.856}, "sites": [["Si", "8b", 0.1768, 0.1506, 0], ["O", "4a", 0, 0.2108, 0.0513], ["N", "8b", 0.2183, 0.1241, 0.6552]], "relaxed_in": "r²SCAN", "starting_structure": "a measured one from the Crystallography Open Database"}, "values": {"host_band_gap_eV": 6.61, "stable_charges": [2, 0, -2], "further_charges_may_be_stable": true, "transition_levels": [{"charges": "+2/0", "above_valence_band_eV": 1.99, "below_conduction_band_eV": 4.62}, {"charges": "0/-2", "above_valence_band_eV": 5.0, "below_conduction_band_eV": 1.6}], "formation_energy_with_fermi_level_at_valence_band_top_eV": {"+2": -0.41, "+1": 2.02, "0": 3.57, "-1": 8.65, "-2": 13.58, "-3": 20.67}, "formation_energy_with_fermi_level_in_mid_gap_eV": 3.57, "growth_for_these_energies": {"favours_the_defect": "most", "chemical_potentials_from_elements_at_0_K_eV": {"H": -0.71, "N": -2.31}, "in_equilibrium_with": ["H₂ gas at 1000 K and 1 bar", "elemental Si", "solid SiO₂ from the Materials Project"]}, "capture_of_a_carrier": {"charge_before": 2, "captures": "electron", "zero_phonon_line_eV": 4.18, "relaxation_energy_eV": 1.58, "mean_phonon_energy_meV": 68, "huang_rhys_factor": 23.0, "classical_barrier_to_nonradiative_capture_eV": 1.07, "emission_peak_if_radiative_eV": 2.6, "emission_width_at_300_K_eV": 0.83}}, "ground_state": {"method": "r²SCAN", "program": "our DFT code", "energy_above_hull_meV_per_atom": 0, "magnetic_order": "none"}, "notes_on_the_results": {"notes": ["Aligned by the mean electrostatic potential, HSE06's valence-band top lies 0.71 eV below r²SCAN's, and its conduction-band bottom 0.27 eV above r²SCAN's, whose gap is 5.63 eV with the supercell's settings. Unless it is said below, a deep level stays put while those edges move, so its depth changes by that edge's shift.", "With r²SCAN, VASP also relaxed the states that are stable or nearly so in a larger supercell, of 160 atoms whose images lie 13.2 Å apart, and corrected them likewise. That changed their energies by −0.06 eV at +2, −0.01 eV at +1, +0.02 eV at 0, +0.02 eV at −1 and −0.07 eV at −2. The results include those changes, while the structures, the relaxation that follows a capture and any other state's energy are the first cell's. Counting from the valence-band top, the first cell alone gave (+2/0) at 1.95 eV; (0/−2) at 5.05 eV.", "The level (+2/0) takes more than one electron at once (negative U), and there the charge +1 lies 0.44 eV higher. The level (0/−2) takes more than one electron at once, but there the charge −1 lies 0.07 eV higher, so near that a negative U isn't shown.", "At a charge of +2, it has 2 Si at 1.66 to 1.73 Å, where N had 3 Si at 1.72 Å (of which 1 Si is now 3.00 Å away), and lies 0.4 Å off the site, and one Si atom has moved 0.9 Å away from the defect's site. At a charge of 0, it has 1 Si at 1.45 Å, where N had 3 Si at 1.72 Å (of which 2 Si are now 2.04 to 2.63 Å away), and lies 1.1 Å off the site. At a charge of −2, it has 3 Si at 1.82 to 2.21 Å, where N had 3 Si at 1.72 Å (of which 1 Si is now 2.34 Å away), and lies 1.3 Å off the site.", "At a charge of +2 the defect can capture an electron from the conduction-band bottom, which frees 4.18 eV. The atoms then move, by 4.6 amu^½ Å in mass-weighted distance, and give 1.58 eV to phonons, so the emission peaks at 2.60 eV. Of that relaxation, 0.22 eV is the correction for the cell's size, mostly for the ions' polarisation beyond it. The motion and its forces are only those within the cell. By the forces that set off that motion, the phonons' mean energy is 68 meV, and so the Huang–Rhys factor is 23. That makes the band 0.77 eV wide at half its height in the cold, and 0.83 eV at 300 K. The two states' parabolas cross 1.1 eV up, which is the classical barrier to capture without light. Any error in HSE06's gap passes into these energies. This capture is at the level (+2/+1), 2.43 eV above the valence-band top and 4.18 eV below the conduction-band bottom. That isn't among the levels above, since the state at a charge of +1 misses being stable by 0.44 eV where it comes nearest. In that state, with one unpaired electron and 61% of the atoms' spin on three Si and one N, it has 2 Si at 1.55 to 1.85 Å, where N had 3 Si at 1.72 Å (of which 1 Si is now 2.35 Å away), and lies 0.6 Å off the site. Stiff modes rule the phonons' mean energy, so the Huang–Rhys factor is a lower bound. The electron is taken from its band's edge, though by this method it first traps itself in this crystal, by perhaps 0.17 eV, which would lower the zero-phonon line by as much. In our tests in GaN, this method's emission peaks were 0.15 to 0.9 eV too low.", "With the Fermi level at the valence-band top, the formation energy is 28.11 eV at a charge of −4. By these runs that charge is never stable, and in a larger cell the defect may not keep it.", "H₂, N₂ and O₂ are taken as no richer than at 1000 K and 1 bar, and all else is at 0 K. Steam and hydrogen's other gaseous compounds are counted only as solids at 0 K, so in a crystal that hydrogen reduces easily the true formation energy is higher. With the Fermi level less than 0.20 eV above the valence-band top its energy is below zero, so it would form until it had pushed the Fermi level back.", "The size correction reaches 3.1 eV in the first supercell, so the energy at a charge of −3 is less sure. Only the nearest neighbours are listed, so longer bonds may be left out. HSE06 often makes so wide a gap too narrow, by a few tenths of an eV or, in the widest, by over 2 eV, so levels may lie further from one edge or both than is given, and one just inside the true gap may be missed. The edges' error also passes into the formation energies of charged states, and of those with a shallow or localised carrier.", "The functionals r²SCAN, HSE06 and DD-RSH-CAM agree that this defect can turn positive (a donor level) or negative (an acceptor level), and that it is stable at a charge of +2, 0 and −2. A level counts here however deep it is, and needn't dope the crystal. Further charges may be stable in r²SCAN. Of the levels that can be compared, (+2/0) differs most: r²SCAN, HSE06 and DD-RSH-CAM put it 30%, 30% and 38% of the way up their gaps, and differ by 8% of the gap. These results aren't independent: each hybrid starts from r²SCAN's structures and spins and tries no other charge, and r²SCAN takes HSE06's band edges."]}, "run_times": {"this_property": ["Our DFT code, r²SCAN single point (10 atoms, 72 k-points): 4 s on 4 vCPUs (AMD EPYC).", "Our DFT code, HSE06 single point with band energies (10 atoms, 60 k-points, bands at 2 k-points): 28 s on 16 vCPUs (AMD EPYC).", "Our DFT code, r²SCAN single point with band energies (10 atoms, 180 k-points, bands at 4 k-points): 5 s on 4 vCPUs (AMD EPYC).", "Our DFT code, r²SCAN DFPT Γ-point phonons, permittivity and Born charges with their ground state (10 atoms, 72 k-points, further k-points of its own for the field's response): 14 s on 16 vCPUs (AMD EPYC).", "pydefect, finite-size charge corrections, 36 runs: 1 to 3 s each on 4 vCPUs (AMD EPYC), summing to 84 s.", "Its runs, timed or not, include those on the perfect crystal, and any on an element, but not those behind its hull of competing phases."]}}